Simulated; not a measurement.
{"formula": "SnCl2·2H2O", "space_group": "P2_1/c", "property": "refractive index and optical absorption", "method": {"name": "r²SCAN+rVV10 by independent particles, moved to HSE06's gap, without excitons, local fields, phonons or spin–orbit coupling", "program": "dft", "known_error": "In our tests on three crystals of molecules or rare-gas atoms the refractive index was 6 to 9% too high, partly because their relaxed cells are denser than the measured ones."}, "notes": ["The onsets rest on HSE06's gap, which is too narrow in such crystals, and leave out excitons, which lower a real edge and so take back much of that error, or reverse it. In our two tests, that gap lay 0.3 and 0.4 eV above the measured edge of absorption.", "Coordinates of k are in the reciprocal axes of the conventional cell.", "The remaining notes are on the crystal's structure and ground state.", "In a crystal of molecules, the gap in r²SCAN+rVV10 was typically 35 to 45% narrower than by G₀W₀ in our tests."], "values": {"refractive_index_at_long_wavelengths": 1.86, "electronic_permittivity": 3.46, "refractive_index_at_589_nm": 1.91, "refractive_index_at_589_nm_by_polarisation": {"perpendicular to the bc plane": 1.82, "along b": 1.95, "along c": 1.97}, "birefringence_at_long_wavelengths": 0.127, "birefringence_at_589_nm": 0.147, "abbe_number": 23, "onset_of_direct_absorption_at_1_per_μm_eV": 4.87, "onset_above_band_gap_eV": 0.1, "onset_of_direct_absorption_at_10_per_μm_eV": 4.88, "direct_absorption_at_589_nm_per_μm": 0, "efficiency_of_an_ideal_solar_cell_0.5_μm_thick_by_direct_absorption_percent": 0.0}, "structure": {"cell": {"a": 8.937, "b": 7.109, "c": 8.811, "beta": 113.43}, "sites": [["Sn", "4e", 0.1231, 0.2481, 0.473], ["O", "4e", 0.395, 0.1678, 0.0891], ["O", "4e", 0.4326, 0.7025, 0.5944], ["H", "4e", 0.3432, 0.7111, 0.038], ["H", "4e", 0.4013, 0.0279, 0.0983], ["H", "4e", 0.4528, 0.1984, 0.0157], ["H", "4e", 0.4905, 0.7476, 0.2067], ["Cl", "4e", 0.1962, 0.5007, 0.2061], ["Cl", "4e", 0.2244, 0.008, 0.324]], "relaxed_in": "r²SCAN+rVV10", "starting_structure": "a calculated one from the Materials Project"}, "ground_state": {"method": "r²SCAN+rVV10", "program": "dft", "energy_above_hull_meV_per_atom": 0, "magnetic_order": "none"}, "notes_on_the_results": {"notes": ["Every transition is moved up by 0.60 eV, which makes the least direct gap 4.87 eV, as in HSE06. The band gap in HSE06 is 4.77 eV, and without phonons nothing is absorbed between the two.", "The transition across r²SCAN+rVV10's least direct gap, at a point near k = (0.33, 0.25, 0), is allowed: its Kane energy 2|p|²/m is 1.17 eV, as a mean over polarisations.", "Some polarisation reaches 1 per μm at 4.87 eV, and at 4.98 eV all of them do, a spread of 0.11 eV. The first polarisation lies along b and the last at 54° from a, 90° apart.", "Up to 12 eV, the mean ε₂, smoothed by 0.1 eV, has peaks of 4.4 at 5.3 eV, 5.4 at 6.4 eV and 4.8 at 7.1 eV."]}, "run_times": {"this_property": ["HSE06 single point with band energies (36 atoms, 18 k-points, bands at 11 k-points): 39 s on 16 vCPUs (AMD EPYC).", "r²SCAN+rVV10 single point with independent-particle optics (36 atoms, 36 k-points, 18-point k-mesh for the optics, 197 bands, k·p interpolation between the k-points): 17 s on 16 vCPUs (AMD EPYC).", "r²SCAN+rVV10 single point with independent-particle optics (36 atoms, 36 k-points, 1 k-point for the optics, 63 empty bands): 19 s on 16 vCPUs (AMD EPYC).", "Together these used 20 vCPU-minutes."]}}